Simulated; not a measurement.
{"formula": "Ba2SrCa", "space_group": "Pmmm", "property": "relaxed structure and formation energy", "method": {"name": "r²SCAN", "program": "dft", "known_error": "On alloys and other crystals with few anions or none in our tests, it missed measured formation enthalpies by 0.05 eV per atom and volumes by 1.5% on average. Its competing phases and elements may have used any of our builds. Put on one zero, their energies agreed within 0.13 meV per atom in nine of ten, but about one magnetic run in fifty ended in another state."}, "notes": ["A learned potential took the relaxation's first steps, and DFT finished it. No distortion of lower symmetry was looked for, except any that an order of spins or orbitals brings, so the crystal may be unstable against one.", "The hull is built from a list of measured and predicted phases of these elements, in the same method. Most of those were relaxed by a learned potential and then loosely by DFT, which in a few left the potential's cell as it was.", "The states at the Fermi level are averaged over about 0.1 eV.", "A label such as Ba1 counts that element's sites, in the structure's order.", "The formation energy is relative to bcc Ba, fcc Sr (ferromagnetic in r²SCAN, unlike the real metal; the moments lower that metal by about 8 meV per Sr atom) and fcc Ca."], "caution": "Some of these results are doubtful; see the notes after them.", "structure": {"cell": {"a": 5.056, "b": 6.896, "c": 6.628}, "sites": [["Ba", "1a", 0, 0, 0], ["Ba", "1d", 0.5, 0, 0.5], ["Sr", "1f", 0.5, 0.5, 0], ["Ca", "1g", 0, 0.5, 0.5]], "relaxed_in": "r²SCAN", "before_relaxation": {"source": "a calculated one from the Alexandria database", "space_group": "Pmmm", "cell": {"a": 4.892, "b": 6.688, "c": 6.693}, "sites": [["Ba", "1a", 0, 0, 0], ["Ba", "1d", 0.5, 0, 0.5], ["Sr", "1f", 0.5, 0.5, 0], ["Ca", "1g", 0, 0.5, 0.5]]}}, "values": {"formation_energy_eV_per_atom": 0.014, "energy_above_hull_meV_per_atom": 30, "cohesive_energy_eV_per_atom": 1.97, "band_gap_eV": 0.0, "states_at_fermi_level_per_eV_per_atom": 0.72, "unenhanced_sommerfeld_coefficient_mJ_per_K2_per_mol_of_atoms": 1.7, "density_g_per_cm3": 2.89, "volume_Å3_per_atom": 57.77, "magnetic_order": "ferromagnetic", "kind_of_order_is_decided_in_this_method": true, "net_moment_μB_per_formula_unit": 0.2, "dimensions_of_bonding": 3, "is_polar": false, "nearest_neighbours_Å": {"Ba–Ba": 4.17, "Sr–Ca": 4.17}, "neighbours": {"Ba1": "4 Ba at 4.17 Å, 4 Sr at 4.28 Å and 4 Ca at 4.78 Å", "Ba2": "4 Ba at 4.17 Å, 4 Ca at 4.28 Å and 4 Sr at 4.78 Å", "Sr": "4 Ca at 4.17 Å and 8 Ba (4 at 4.28 and 4 at 4.78 Å)", "Ca": "4 Sr at 4.17 Å and 8 Ba (4 at 4.28 and 4 at 4.78 Å)"}, "lowest_mixture_of_other_formulas": [{"formula": "Ba13Sr2", "space_group": "P-1", "share_of_atoms": 0.577, "formation_energy_eV_per_atom": -0.022, "structure_is_from": "Alexandria"}, {"formula": "Sr2Ca", "space_group": "P-3m1", "share_of_atoms": 0.26, "formation_energy_eV_per_atom": -0.01, "structure_is_from": "our own calculations"}, {"formula": "Ca", "share_of_atoms": 0.164}], "energy_above_that_mixture_meV_per_atom": 30}, "notes_on_the_results": {"notes": ["Another structure of this formula, one from OQMD in space group F-43m, lies 2 meV per atom above the crystal, which counts as a tie, and its volume is about 5% smaller.", "DFT often gives a metal weak moments that the real one lacks, so this one's may not be real."]}, "run_times": {"relaxation_and_ground_state": ["The learned potential PET-MAD, first guess at the structure, which DFT may not use (4 atoms): 17 s on 4 vCPUs (AMD EPYC).", "r²SCAN single point, 10 runs: from 11 s (4 atoms, 144 k-points, light settings) to 50 s (8 atoms, 72 k-points, spin-polarised, light settings) on 4 vCPUs (Intel Xeon), summing to 5.7 min.", "r²SCAN single point (8 atoms, 90 k-points, spin-polarised, light settings): 17 s on 16 vCPUs (Intel Xeon).", "r²SCAN relaxation (4 atoms, 160 k-points, 6 steps): 24 s on 4 vCPUs (Intel Xeon).", "r²SCAN relaxation, 3 runs (4 atoms): from 26 s (882 k-points, 6 steps) to 56 s (882 k-points, spin-polarised, 4 steps) on 16 vCPUs (Intel Xeon), summing to 1.9 min.", "r²SCAN single point with band energies (4 atoms, 882 k-points, bands at 190 k-points, spin-polarised): 31 s on 16 vCPUs (Intel Xeon).", "Together these used 69 vCPU-minutes."]}}